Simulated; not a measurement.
{"property": "migration barrier, by several methods", "host": "HfO2", "host_structure": "polar orthorhombic", "defect": "interstitial Co", "charge": 0, "unpaired_electrons": 1, "definition": "The highest point of the lowest path that was found on which the guest can travel without end in at least one direction, counted from the defect's lowest form (a form is a relaxed local minimum), at a fixed charge and spin. As for diffusion in equilibrium, the path needn't pass through that form, though a guest that starts there has to get out of it first. The guest may take a host atom's site while that atom stays beside it (within 3.3 Å for the lowest form, unless the path has a lower one, and about 4.7 Å on the way, or 0.3 Å more in the larger cell). It leaves out the energy to form the defect, and any trapping at others. That path is r²SCAN's, for travel along [0 0 1]. A rough first look in r²SCAN tried the charges +3, +2, +1 and 0. This one was taken as the lowest of those over part of the gap. It needn't be the stable one at a given Fermi level.", "in_every_method": "The structures are r²SCAN's, in fixed supercells on the host's r²SCAN lattice, and the other methods' values are at those. A method shares the doubts of those that it builds on. There is no zero-point, thermal or spin–orbit term, and the two functionals have no added dispersion term. The number of unpaired electrons is held.", "check_against_measurements": "The only measured barriers of interstitials in oxides were of H, Li and He in TiO₂, SnO₂ and In₂O₃. The methods agreed far better with each other than with those. The search can miss a lower form or path, which no later method would mend, and a measured barrier can include trapping or be along a harder direction.", "methods": [{"method": "r²SCAN", "program": "dft", "how": "Plane-wave PAW DFT, on the host's r²SCAN lattice, with the supercell fixed and all atoms free. Forms were relaxed from many starts and joined by climbing-image elastic bands, in r²SCAN at 420 eV, in 96 sites with one mean-value k-point. The search then went on from its low forms and hops in 288 sites with the Γ point. In all it took 119 relaxations and 68 bands in r²SCAN. r²SCAN's barrier is from single points on the deciding structures, at 520 eV with one mean-value k-point. Those runs were made earlier, and aren't among the times below.", "known_error": "It missed 5 measured barriers in oxides by 0.42 eV on average (at worst 1.16 too low).", "barrier_eV": 1.56}, {"method": "HSE06", "program": "dft", "how": "r²SCAN's value, plus the change from r²SCAN to HSE06 in self-consistent single points, in 96 sites at 520 eV with one mean-value k-point.", "known_error": "It missed 5 measured barriers in oxides by 0.44 eV on average (at worst 1.17 too low).", "barrier_eV": 1.6}, {"method": "RPA+ on r²SCAN's orbitals", "program": "dft", "how": "r²SCAN's value, plus the change from r²SCAN to exact exchange with random-phase correlation and a local short-range correction, evaluated once on r²SCAN's orbitals. That is for the whole cell of 96 sites at 500 eV, without the cores' correlation, at the one k-point (½, ½, 0).", "known_error": "It missed 5 measured barriers in oxides by 0.47 eV on average (at worst 1.16 too low). Another k-point moved its change by up to 0.24 eV in a test with a small gap, and by 0.03 or less in four others.", "barrier_eV": 1.54, "each_run_with_its_scf": ["103.6 minutes on 60 vCPUs, with 56 GiB", "56.4 minutes on 60 vCPUs, with 56 GiB"]}, {"method": "RPA+ on HSE06's orbitals", "program": "dft", "how": "HSE06's value, plus the change from HSE06 to exact exchange with random-phase correlation and a local short-range correction, evaluated once on HSE06's orbitals. That is for the whole cell of 96 sites at 500 eV, without the cores' correlation, at the one k-point (½, ½, 0).", "known_error": "It missed 5 measured barriers in oxides by 0.47 eV on average (at worst 1.16 too low). Other k-points moved its change by up to 0.05 eV in five hops in Si and Ge.", "barrier_eV": 1.5, "each_run_with_its_scf": ["93.0 minutes on 60 vCPUs, with 76 GiB", "133.8 minutes on 60 vCPUs, with 76 GiB"]}, {"method": "CCSD(T) embedded in RPA+", "program": "dft", "how": "The value in RPA+ on HSE06's orbitals, plus the change when coupled cluster with singles, doubles and perturbative triples replaces it for 57 electrons on and around 1 Co and 5 O, in the same cell and at the same k-point. It keeps about 8 to 11 virtual natural orbitals for each occupied one, with an MP2 correction for more. The rest of the crystal stays in RPA+.", "known_error": "It missed 5 measured barriers in oxides by 0.46 eV on average (at worst 1.13 too low). A larger region or more virtual orbitals moved it by up to 0.03 eV in five simple closed-shell hops.", "doubts": ["Some of these results are doubtful; see the notes after them."], "barrier_eV": 1.58, "each_run_with_its_scf_and_rpa": ["118.0 minutes on 60 vCPUs, with 93 GiB", "257.6 minutes on 60 vCPUs, with 93 GiB"], "notes_on_the_results": {"doubts": ["The program warned of embedding_open_shell_cut, as given below."]}}], "warnings_in_those_runs": {"correlation_precision": "With these settings, the correlated method runs partly below double precision.", "embedding_open_shell_cut": "Energy differences, such as spin gaps, can be wrong by several tenths of an eV."}, "structures": {"about": "r²SCAN's places in the smaller cell, in Å, of the atoms near the change, at the minimum and then at the saddle, where like atoms are paired by nearness. The saddle needn't lie beside the minimum, so the arrows needn't show a single hop, and an atom's periodic image may be nearer to the guest than the place that is shown. A star marks CCSD(T)'s region.", "unit_cell_ang": [[5.246, 0.0, 0.0], [0.0, 5.03, 0.0], [0.0, 0.0, 5.059]], "supercell_ang": [[10.493, 0.0, 0.0], [5.246, 10.061, 0.0], [5.246, 0.0, 10.118]], "atoms": ["Co* 0.00 0.00 0.00 → 0.61 -0.10 -1.08", "O* 1.37 -1.33 -0.88 → 1.58 -1.57 -0.63", "O* 0.66 1.33 -1.48 → 0.34 1.68 -1.65", "O* -1.36 -0.78 -1.10 → -1.31 -0.63 -0.89", "O* 0.88 1.40 1.07 → 0.88 1.40 1.04", "O* 0.12 -1.29 1.62 → 0.13 -1.32 1.66", "Hf 2.40 0.40 -0.18 → 2.55 0.32 0.03", "Hf -0.76 0.40 -2.80 → -0.88 0.44 -2.89", "Hf -0.42 -2.46 -0.21 → -0.39 -2.35 -0.17", "Hf -0.81 0.45 2.36 → -0.73 0.40 2.32", "O 0.16 -1.29 -3.46 → 0.11 -1.33 -3.41", "Hf -0.42 2.71 -0.16 → -0.44 2.81 -0.15", "O -1.89 1.93 1.15 → -1.78 1.75 1.07", "Hf -2.95 0.40 -0.16 → -3.06 0.38 -0.19", "O -1.95 1.74 -1.47 → -2.11 1.70 -1.48", "Hf 1.89 -2.29 -2.72 → 1.90 -2.33 -2.73", "O -2.53 -0.58 1.66 → -2.48 -0.59 1.65", "O 2.77 -0.59 -3.42 → 2.72 -0.60 -3.40", "O 3.33 1.79 -1.47 → 3.26 1.76 -1.40", "O 2.78 -0.59 1.64 → 2.82 -0.60 1.86", "O 0.83 1.38 -4.00 → 0.80 1.36 -4.02"]}, "run_times": ["r²SCAN single point, in the DFT code, 2 runs (97 atoms): 44 to 67 s each on 16 vCPUs (AMD EPYC).", "HSE06 single point, in the DFT code, 2 runs (97 atoms): 234 to 403 s each on 16 vCPUs (AMD EPYC).", "RPA+ single point on r²SCAN's orbitals, in the DFT code, 2 runs (97 atoms): 3,383 to 6,215 s each on 60 vCPUs (AMD EPYC, Intel Xeon).", "RPA+ single point on HSE06's orbitals, in the DFT code, 2 runs (97 atoms): 5,581 to 8,028 s each on 60 vCPUs (Intel Xeon).", "CCSD(T) within RPA+ single point on HSE06's orbitals, in the DFT code, 2 runs (97 atoms): 7,082 to 15,457 s each on 60 vCPUs (AMD EPYC, Intel Xeon)."]}